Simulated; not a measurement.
{"formula": "C11H12F2O4", "space_group": "C2", "property": "spin–orbit splittings at the band edges", "method": {"name": "r²SCAN with spin–orbit coupling", "program": "dft", "known_error": "In our tests on 11 semiconductors with no atom heavier than tellurium, r²SCAN's split-off energies were typically 5% under the measured ones (in Carrier and Wei, arXiv:cond-mat/0403409), while its gaps are usually too narrow, and its spin splittings have had only one test against measurement (Sakano et al., arXiv:1205.3005)."}, "notes": ["The bands, and so the gap, were made self-consistent with spin–orbit coupling, with no atom moved.", "Coordinates of k are in the reciprocal axes of the conventional cell.", "The remaining notes are on the crystal's structure and ground state.", "In a crystal of molecules, the gap in r²SCAN+rVV10 was typically 35 to 45% narrower than by G₀W₀ in our tests."], "values": {"r²SCAN_gap_without_the_coupling_eV": 4.09, "r²SCAN_gap_with_the_coupling_eV": 4.09, "valence_top_at": "near k = (0.44, 0.5, 0.02)", "conduction_bottom_at": "zone-boundary point k = (1, 0, 0)", "valence_spin_splitting_meV": 0, "valence_spin_splitting_coefficient_α_eV_Å": "under 0.05", "conduction_spin_splitting_meV": 0, "conduction_spin_splitting_coefficient_α_eV_Å": "under 0.05"}, "structure": {"cell": {"a": 14.465, "b": 4.57, "c": 15.528, "beta": 99.29}, "sites": [["C", "4c", 0.0328, 0, 0.3918], ["C", "4c", 0.0457, 0.7933, 0.33], ["C", "4c", 0.0894, 0.6013, 0.1434], ["C", "4c", 0.1122, 0.1464, 0.4316], ["C", "4c", 0.1317, 0.7314, 0.3051], ["C", "4c", 0.1374, 0.5077, 0.2348], ["C", "4c", 0.1526, 0.1997, 0.8415], ["C", "4c", 0.1701, 0.7529, 0.1088], ["C", "4c", 0.2003, 0.0911, 0.4118], ["C", "4c", 0.209, 0.8831, 0.3482], ["C", "4c", 0.2478, 0.0526, 0.8562], ["H", "4c", -0.0038, 0.3271, 0.0838], ["H", "4c", 0.0358, 0.0449, 0.592], ["H", "4c", 0.0298, 0.7477, 0.1449], ["H", "4c", 0.101, 0.0548, 0.8034], ["H", "4c", 0.1058, 0.3024, 0.2517], ["H", "4c", 0.1326, 0.1039, 0.9619], ["H", "4c", 0.1422, 0.5968, 0.9895], ["H", "4c", 0.1559, 0.4026, 0.8049], ["H", "4c", 0.1808, 0.9703, 0.1378], ["H", "4c", 0.2228, 0.337, 0.6688], ["H", "4c", 0.253, 0.3668, 0.099], ["H", "4c", 0.2397, 0.7099, 0.555], ["O", "4c", 0.0642, 0.3541, 0.0905], ["O", "4c", 0.1235, 0.2752, 0.9224], ["O", "4c", 0.1554, 0.7881, 0.0176], ["O", "4c", 0.2332, 0.4501, 0.2265], ["F", "4c", 0.0302, 0.6407, 0.7083], ["F", "4c", 0.1024, 0.3513, 0.4921]], "relaxed_in": "r²SCAN+rVV10", "starting_structure": "a measured one from the Crystallography Open Database"}, "ground_state": {"method": "r²SCAN+rVV10", "program": "dft", "energy_above_hull_meV_per_atom": 261, "magnetic_order": "none"}, "notes_on_the_results": {"notes": ["Without the coupling, neither edge is a threefold level that lies clear of the other bands, so no split-off energy is given.", "Spins at the valence edge: the band's two branches lie within 1 meV of each other. Near the zone-boundary point k = (0.5, 0.5, 0) they have no splitting that is linear in k, or one with a coefficient under 0.05 eV Å.", "Spins at the conduction edge: the band's two branches lie within 1 meV of each other. Near the zone-boundary point k = (1, 0, 0) they have no splitting that is linear in k, or one with a coefficient under 0.05 eV Å."]}, "run_times": {"this_property": ["r²SCAN single point, 2 runs (58 atoms): 18 s (25 k-points) and 21 s (80 k-points) on 16 vCPUs (Intel Xeon).", "r²SCAN single point with band energies, 3 runs (58 atoms, 25 k-points): from 24 s (bands at 15 k-points) to 39 s (bands at 53 k-points) on 16 vCPUs (Intel Xeon), summing to 94 s.", "r²SCAN+SOC single point with band energies (58 atoms, 25 k-points, with a search for the band edges over many further k-points): 4.8 min on 16 vCPUs (Intel Xeon).", "Together these used 1.9 vCPU-hours."]}}